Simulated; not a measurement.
{"formula": "BaSrRh2Ge2", "space_group": "P4mm", "property": "one free layer's structure and bands, and the energy to peel it off the crystal", "method": {"name": "r²SCAN+rVV10", "program": "dft", "known_error": "In our tests its exfoliation energies lay within the wide scatter of measurements for three crystals and 35% under the one measurement for a fourth, and of gapless layers only graphene has been compared, whose work function it put 0.3 eV too low."}, "notes": ["Those differ slightly, which adds to the error of any difference between the runs, and can by itself fail a check.", "The layer is polar, so its work functions are for its lower face and then its upper one, by the heights in its structure.", "The layer's values leave out spin–orbit coupling.", "The layer was relaxed with about 14 Å of vacuum between its images, keeping its symmetry, and wasn't tested for distortions or unstable vibrations. Its cell is converged to about 0.3% by its stress, with any steps made between relaxations in fixed cells.", "The space group and the ground state are the bulk crystal's, as are the sizes of the errors in the later notes, though their warnings about the method hold for the layer too."], "caution": "Some of these results are doubtful; see the notes after them.", "structure": {"free_layer": {"layer_group_in_its_standard_setting": "p4mm", "cell": {"a": 4.163, "b": 4.163, "gamma": 90.0}, "columns": ["element", "x", "y", "height_Å"], "atoms": [["Ba", 0.0, 0.0, 2.676], ["Sr", 0.5, 0.5, -2.676], ["Rh", 0.0, 0.5, -0.151], ["Rh", 0.5, 0.0, -0.151], ["Ge", 0.0, 0.0, -1.464], ["Ge", 0.5, 0.5, 1.159]], "relaxed_in": "r²SCAN+rVV10"}, "bulk_crystal": {"cell": {"a": 4.155, "c": 9.228}, "sites": [["Ba", "1a", 0, 0, 0], ["Sr", "1b", 0.5, 0.5, 0.3994], ["Rh", "2c", 0.5, 0, 0.684], ["Ge", "1a", 0, 0, 0.5432], ["Ge", "1b", 0.5, 0.5, 0.8244]], "relaxed_in": "r²SCAN+rVV10", "starting_structure": "a calculated one from the Open Quantum Materials Database"}}, "values": {"exfoliation_energy_meV_per_Å2": 46.7, "exfoliation_energy_meV_per_atom": 134, "layer_band_gap_eV": 0.0, "layer_states_at_fermi_level_per_eV_per_atom": 0.95, "layer_work_function_eV": [2.64, 2.44], "layer_step_in_vacuum_level_eV": 0.2, "layer_magnetic_order": "none", "layer_thickness_between_outermost_nuclei_Å": 5.35, "layer_strain_when_freed_percent": 0.2, "layer_spacing_in_the_crystal_Å": 9.23, "shortest_contact_between_layers_Å": 4.71}, "ground_state": {"method": "r²SCAN+rVV10", "program": "dft", "energy_above_hull_meV_per_atom": 2, "magnetic_order": "none"}, "notes_on_the_results": {"notes": ["The shortest contact between the crystal's layers is Ba–Sr, which may be partly a chemical bond, unlike those in the van der Waals crystals of our tests."]}, "run_times": {"this_property": ["r²SCAN+rVV10 single point (6 atoms, 1,352 k-points): 21 s on 4 vCPUs (AMD EPYC).", "r²SCAN+rVV10 single point (6 atoms, 1,352 k-points): 27 s on 16 vCPUs (AMD EPYC).", "r²SCAN+rVV10 single point, 4 runs (6 atoms, 169 k-points, cell with vacuum): from 22 s to 3.0 min (spin-polarised) on 4 vCPUs (AMD EPYC), summing to 5.7 min.", "r²SCAN+rVV10 relaxation in a fixed cell, 3 runs (6 atoms, 169 k-points, cell with vacuum): from 26 s (3 steps) to 37 s (4 steps) on 16 vCPUs (AMD EPYC), summing to 94 s.", "r²SCAN+rVV10 single point with band energies (6 atoms, 169 k-points, bands at 96 k-points, cell with vacuum): 26 s on 16 vCPUs (AMD EPYC).", "Together these used 63 vCPU-minutes."]}}